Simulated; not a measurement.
{"formula": "La2Pt3CuZn4", "space_group": "P-4m2", "property": "optical response and colour of a metal", "method": {"name": "r²SCAN", "program": "dft", "known_error": "In our tests on 21 metals, its reflectance near 633 nm missed the measured one by 4 percentage points in the median, but by 19 to 28 in copper, TiN and AuAl₂, and in an earlier test by 38 in VN."}, "notes": ["The spectrum is that of independent particles, without local fields or spin–orbit coupling. The free electrons' damping isn't calculated, but taken as 0.1 eV. The transitions between bands are smeared by 0.1 eV, and their lifetimes, which would smooth peaks and dips, are left out.", "A reflectance is a flat surface's at normal incidence, and the colour is that of its mirror reflection in daylight. They and ε are means over polarisations. The film is free-standing and has that mean ε, and the sunlight is AM1.5G. The sphere is far smaller than the wavelength, and a value for a range is a mean over photon energy. The dip is the lowest clear local minimum from 390 to 750 nm, and its place is only rough.", "r²SCAN misplaces the f levels of La, so the transitions from or to them are unreliable.", "The lowest plasmon is taken as the first energy at which ε₁ rises through zero with an ε₂ under 2, or under 5 if that zero is sharp. The strongest peak of energy loss can lie far higher. Over 8 eV ε₁ often grazes zero, so the plasmon can be many eV wide, and another zero could have counted. Its energy hasn't been tested against measurement."], "values": {"unscreened_plasma_energy_of_free_electrons_eV": 4.47, "least_unscreened_plasma_energy_over_polarisations_eV": 3.73, "polarisation_of_plasmon_and_onset": "across c", "lowest_plasmon_eV": 11.82, "interband_onset_eV": null, "reflectance_percent": {"450 nm": 46, "550 nm": 52, "633 nm": 64, "650 nm": 65}, "permittivity_at_633_nm": {"ε1": -8.6, "ε2": 12}, "dip_in_reflectance": {"wavelength_nm": 480, "reflectance_percent": 44}, "interband_ε2": {"0.5 eV": 86, "0.75 eV": 64, "1 eV": 38, "1.25 eV": 24, "1.5 eV": 21, "2 eV": 11, "3 eV": 11, "5 eV": 5.3}, "plasmonic_quality_−ε1/ε2_at_633_nm": 0.71, "colour_CIELAB": {"L*": 78, "a*": 7, "b*": 8, "C*": 11}, "sunlight_absorbed_by_an_opaque_piece_percent": 36, "daylight_through_a_10_nm_film_percent": 37, "width_of_hyperbolic_range_eV": 0.0, "absorption_of_a_small_sphere_in_water_um2_per_um3": {"400 to 700 nm": 22, "700 to 1350 nm": 4.8}, "mean_interband_ε2_from_800_to_2500_nm": 43}, "structure": {"cell": {"a": 4.188, "c": 10.84}, "sites": [["La", "2g", 0, 0.5, 0.2474], ["Pt", "1a", 0, 0, 0], ["Pt", "2g", 0, 0.5, 0.6401], ["Cu", "1b", 0.5, 0.5, 0], ["Zn", "1c", 0.5, 0.5, 0.5], ["Zn", "1d", 0, 0, 0.5], ["Zn", "2g", 0, 0.5, 0.8752]], "relaxed_in": "r²SCAN", "starting_structure": "a calculated one from the Alexandria database"}, "ground_state": {"method": "r²SCAN", "program": "dft", "energy_above_hull_meV_per_atom": 52, "magnetic_order": "none"}, "notes_on_the_results": {"notes": ["The free electrons' plasma energy is 4.47 eV (4.8 across c and 3.7 along c). The plasmon is given for light polarised across c, where the crystal conducts best. That polarisation's ε₁ first rises through zero at 7.12 eV, but with an ε₂ of 3.0 that is too damped to count as a plasmon. With such a loss a zero counts only if its width is under a fifth of its energy, and this one's width is 2.77 eV. The lowest zero that is sharp, or has little loss, is the plasmon at 11.82 eV.", "For light polarised across c, the ε₂ of the transitions between bands is already over 1 at 0.3 eV, the lowest energy that is looked at, so no onset is given. A clear window, in which it stays under 1 just above the plasmon, is looked for only where the plasmon lies under 5 eV.", "At 633 nm, depending on the polarisation, it reflects 61% across c and 69% along c, a contrast of 7 points by the unrounded values.", "The absorption of a small sphere of it in water has no strong, clear peak between 0.5 and 5 eV, but rises to 96 μm² per μm³ by 5 eV. The sphere's plasmon needs ε₁ near −3.5 and a small ε₂.", "From 2.62 eV to 3.67 eV, ε₁ is negative for one polarisation and positive for another, and that is the widest of several such stretches. But to count as hyperbolic it has to be larger in size than ε₂ in both, and no such range is 0.05 eV wide. Within that stretch it comes nearest at 3.28 eV, where ε is −3.2 + 11i across c and 3.7 + 12i along c."]}, "run_times": {"this_property": ["r²SCAN single point with independent-particle optics (10 atoms, 324 k-points, 162-point k-mesh for the optics, 172 bands, k·p interpolation between the k-points): 2.1 min on 4 vCPUs (AMD EPYC)."]}}